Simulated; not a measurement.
{"formula": "Sr2CuO2Br2", "space_group": "I4/mmm", "property": "refractive index and optical absorption", "method": {"name": "r²SCAN+rVV10 by independent particles, moved to HSE06's gap, without excitons, local fields, phonons or spin–orbit coupling", "program": "dft", "known_error": "We have no test on magnets, and in our tests on 54 other crystals with direct gaps over 1.2 eV, it missed the refractive index measured below the gap by 3% on average."}, "notes": ["The onsets share the error of HSE06's gap. In our tests on nine magnetic oxides of copper, HSE06's gap was always wider than the measured one, by 1.4 eV on average.", "The remaining notes are on the crystal's structure and ground state.", "Without a U, the gap in r²SCAN+rVV10 of a compound with moments on an open d shell can be several times too narrow.", "r²SCAN+rVV10 can choose the wrong magnetic order, or give one to a crystal that really has none."], "caution": "Some of these results are doubtful; see the notes after them.", "values": {"refractive_index_at_long_wavelengths": 2.01, "electronic_permittivity": 4.03, "refractive_index_at_589_nm": 2.1, "refractive_index_at_589_nm_by_polarisation": {"across c": 2.21, "along c": 1.88}, "birefringence_at_long_wavelengths": 0.227, "birefringence_at_589_nm": 0.327, "abbe_number": 11, "onset_of_direct_absorption_at_1_per_μm_eV": 3.37, "onset_above_band_gap_eV": 0.68, "onset_of_direct_absorption_at_10_per_μm_eV": 3.46, "direct_absorption_at_589_nm_per_μm": 0, "efficiency_of_an_ideal_solar_cell_0.5_μm_thick_by_direct_absorption_percent": 1.4}, "structure": {"cell": {"a": 3.97, "c": 17.243}, "sites": [["Sr", "4e", 0, 0, 0.4033], ["Cu", "2a", 0, 0, 0], ["O", "4c", 0, 0.5, 0], ["Br", "4e", 0, 0, 0.1776]], "relaxed_in": "r²SCAN+rVV10", "starting_structure": "a calculated one from the Materials Project"}, "ground_state": {"method": "r²SCAN+rVV10", "program": "dft", "energy_above_hull_meV_per_atom": 0, "magnetic_order": "antiferromagnetic"}, "notes_on_the_results": {"notes": ["Every transition is moved up by 2.21 eV, which makes the least direct gap 3.36 eV, as in HSE06. The band gap in HSE06 is 2.69 eV, and without phonons nothing is absorbed between the two.", "The transition across r²SCAN+rVV10's least direct gap is forbidden or nearly so: its Kane energy 2|p|²/m is under 0.01 eV. The first transition at that point whose mean Kane energy is 1 eV or more lies 2.95 eV higher.", "Some polarisation reaches 1 per μm at 3.36 eV, and at 4.57 eV all of them do, a spread of 1.20 eV. By axis, it is first reached at 3.36 eV across c and 4.57 eV along c.", "Up to 10 eV, the mean ε₂, smoothed, has peaks of 7.2 at 3.6 eV, 2.0 at 4.4 eV, 0.95 at 5.2 eV and 0.69 at 6.4 eV.", "Sunlight (AM1.5G) offers 4.1 mA/cm² above the band gap of 2.69 eV, of which a film 500 nm thick on a mirror, with no reflection at its front, absorbs 0.7 by direct transitions. With only the radiative loss of a perfect absorber with that gap, a film's efficiency would be 1.4%. With so indirect a gap a real film also absorbs with a phonon's help, as silicon does, and could be far more efficient. That is as uncertain as the absorption near the edge.", "The shift exceeds the gap that it corrects, so the strength of the absorption near the edge is uncertain. Where that absorption is strong, the index is uncertain too, even at long wavelengths. In a magnet one shift for all transitions is crude, and those within an ion's own shell, which colour many such crystals, are missing. Local fields would lower the index and the absorption most for light polarised perpendicular to its layers. In our tests on four layered semiconductors, that index less the one within the layers was 0.2 to 0.6 too high, so a large birefringence may be half the real one, and a small one many times too small or of the wrong sign."]}, "run_times": {"this_property": ["HSE06 single point with band energies (14 atoms, 24 k-points, bands at 5 k-points, spin-polarised): 29 s on 16 vCPUs (AMD EPYC).", "r²SCAN+rVV10 single point with independent-particle optics, 2 runs (14 atoms, 189 k-points, spin-polarised): 30 s (1 k-point for the optics, 40 empty bands) and 5.2 min (73 empty bands) on 16 vCPUs (AMD EPYC).", "Together these used 98 vCPU-minutes."]}}